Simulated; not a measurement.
{"formula": "Ti4InBi", "space_group": "Cmmm", "property": "orbital make-up of the electronic states", "method": {"name": "r²SCAN, with Löwdin's projections of the states", "program": "our DFT code", "known_error": "In our tests on 61 crystals, our DFT code and VASP agreed within 0.05 eV on a centre and 1 point on a share nine times in ten, but another choice of orbitals often changes a share by 10 to 60% of itself, and typically moves a centre by 0.1 eV, or by 0.3 for an early metal's d and 0.7 for a metal's p."}, "notes": ["Our DFT code projects the states on free atoms' orbitals, made orthogonal by Löwdin's method, and our own script averages over energy, so counts and shares are approximate.", "A shell's centre is the mean energy of the middle 80% of its filled states, over all its element's atoms, and its marks are the means around their 10% and 90% points. Its count includes its share of the bonds, so a formally empty shell has one too.", "Energies are from the Fermi level, and states are counted down to −17 eV. A shell may have gaps between its marks, so its centre is a mean and needn't be a level. Weight in a distant band can pull a mark far out, and the centre too.", "Densities of states are of both spins, and are converged to about 5%, except beside narrow peaks and in dips. Those at the Fermi level are averaged over about 0.1 eV, so beside a steep edge they take in its tail.", "The rest of the states lies in shells that aren't named, such as most elements' outer s, or in no orbital, as between the atoms. Most metals' empty p shells aren't projected on, so their neighbours' counts and shares take in part of that weight.", "These states are calculated without spin–orbit coupling, which would split Bi 6p and In 5p."], "caution": "The crystal's structure or ground state is in some doubt; see the notes after the results.", "structure": {"cell": {"a": 4.989, "b": 9.339, "c": 4.883}, "sites": [["Ti", "4i", 0, 0.3244, 0], ["Ti", "4j", 0, 0.1719, 0.5], ["In", "2a", 0, 0, 0], ["Bi", "2c", 0.5, 0, 0.5]], "relaxed_in": "r²SCAN", "starting_structure": "a calculated one from the Open Quantum Materials Database"}, "values": {"filled_shells": {"Ti 3d": {"electrons_per_atom": 3.0, "centre_eV": -1.35, "lower_mark_eV": -3.7, "upper_mark_eV": -0.5}, "In 5s": {"electrons_per_atom": 1.2, "centre_eV": -6.25, "lower_mark_eV": -7.3, "upper_mark_eV": -3.1}, "In 5p": {"electrons_per_atom": 2.6, "centre_eV": -2.64, "lower_mark_eV": -6.3, "upper_mark_eV": -0.7}, "Bi 6s": {"electrons_per_atom": 1.6, "centre_eV": -12.08, "lower_mark_eV": -12.4, "upper_mark_eV": -8.1}, "Bi 6p": {"electrons_per_atom": 3.6, "centre_eV": -3.91, "lower_mark_eV": -6.1, "upper_mark_eV": -1.7}}, "states_at_the_fermi_level_per_eV_per_atom": 0.78, "mean_states_per_eV_per_atom_in_ranges_from_the_fermi_level": {"−1.5 to 0 eV": 1.1, "−0.3 to 0 eV": 0.49, "0 to 0.3 eV": 1.43, "0 to 1.5 eV": 1.1}, "shares_at_the_fermi_level_percent": {"Ti 3d": 85, "In 5p": 4, "Bi 6p": 2, "Bi 6s": 1, "In 5s": 1, "the rest": 7}, "states_at_the_fermi_level_per_eV_per_atom_of_its_element": {"Ti 3d": 0.99, "In 5s": 0.03, "In 5p": 0.2, "Bi 6s": 0.038, "Bi 6p": 0.096}}, "ground_state": {"method": "r²SCAN", "program": "our DFT code", "energy_above_hull_meV_per_atom": 57, "magnetic_order": "antiferromagnetic", "kind_of_order_is_decided_in_this_method": false}, "notes_on_the_results": {"notes": ["Within 1.5 eV of the Fermi level the density of states, per eV and atom and averaged over about 0.1 eV, is highest (2.31) at −0.95 eV. It stays above half of that from −1.28 to −0.68 eV. Within 1.5 eV of the Fermi level it is lowest (0.41) at −0.25 eV.", "The remaining notes are on the crystal's structure and ground state.", "The magnetic order is undecided, since the lowest states are too close to rank with confidence. DFT often gives a metal weak moments that the real one lacks, so this one's may not be real."]}, "run_times": {"this_property": ["Our DFT code, r²SCAN single point with density of states (6 atoms, 448 k-points, 3,150-point k-mesh for the density of states, spin-polarised): 78 s on 16 vCPUs (AMD EPYC)."]}}